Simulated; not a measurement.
{"formula": "Cs3Mn4P12O36", "space_group": "Cm", "property": "effective masses", "method": {"name": "r²SCAN+U without spin–orbit coupling or phonons, as the bare bands' conductivity masses, averaged over each edge's carriers at 300 K", "program": "The DFT code and BoltzTraP2 26.3.1"}, "notes": ["A carrier's mass is the harmonic mean over directions.", "The distance to the next band is the least at one k-point, among the states within 0.1 eV of the edge.", "A density-of-states mass is that of one band with both spins which would hold as many carriers.", "The moments are held in their order, which a real crystal may have lost at 300 K. Another order, even of nearly the same energy, can halve or double a heavy mass.", "Values are capped at 50 mₑ. A heavier mass is only rough, and the interpolation's noise can make it far too light.", "These masses can depend strongly on the U, and with the same U two codes differed by a quarter in one of our tests. Real carriers in such a crystal may hop as small polarons, which are left out.", "Coordinates of k are in the reciprocal axes of the conventional cell.", "The remaining notes are on the crystal's structure and ground state.", "In our tests on oxides of divalent Mn or Ni, the gap in r²SCAN with a U was mostly too narrow, by up to 1.8 eV.", "r²SCAN+U can choose the wrong magnetic order, or give one to a crystal that really has none.", "With a U, an order of the d orbitals can distort a crystal far more than it really does."], "caution": "Some of these results are doubtful; see the notes after them.", "values": {"electron_mass_mₑ": "over 50", "electron_masses_by_direction_mₑ": {"along b": "over 50", "at 14° from a": "over 50", "at 14° from the normal to the ab plane": "over 50"}, "electron_density_of_states_mass_mₑ": 10, "effective_density_of_conduction_states_at_300_K_per_cm3": 7.9e+20, "conduction_bottom_at": "zone-boundary point k = (1, 0, −0.5)", "distance_to_the_next_conduction_band_of_its_spin_eV": 4.0, "distance_to_the_conduction_bottom_of_the_other_spin_eV": 2.46, "hole_mass_mₑ": "over 50", "hole_masses_by_direction_mₑ": {"along b": "over 50", "at 11° from c": "over 50", "at 11° from the normal to the bc plane": "over 50"}, "hole_density_of_states_mass_mₑ": 12, "effective_density_of_valence_states_at_300_K_per_cm3": 1.1e+21, "valence_top_at": "zone-boundary point k = (0.5, 0.5, 0)", "distance_to_the_next_valence_band_of_its_spin_eV": 0.03, "distance_to_the_valence_top_of_the_other_spin_eV": 0.14}, "structure": {"cell": {"a": 16.317, "b": 10.042, "c": 12.505, "beta": 127.51}, "sites": [["Cs", "2a", 0, 0, 0], ["Cs", "4b", 0.004, 0.2151, 0.4985], ["Mn", "2a", 0.212, 0, 0.9118], ["Mn", "2a", 0.2487, 0, 0.4261], ["Mn", "2a", 0.7496, 0, 0.5739], ["Mn", "2a", 0.7986, 0, 0.0918], ["P", "2a", 0.245, 0, 0.6843], ["P", "2a", 0.3335, 0, 0.2203], ["P", "2a", 0.668, 0, 0.7673], ["P", "2a", 0.7715, 0, 0.3344], ["P", "4b", 0.1036, 0.2923, 0.8709], ["P", "4b", 0.13, 0.2937, 0.3002], ["P", "4b", 0.3769, 0.2098, 0.7021], ["P", "4b", 0.4064, 0.2019, 0.1261], ["O", "2a", 0.1784, 0, 0.5343], ["O", "2a", 0.1841, 0, 0.7394], ["O", "2a", 0.2313, 0, 0.0794], ["O", "2a", 0.3303, 0, 0.3358], ["O", "2a", 0.6521, 0, 0.6369], ["O", "2a", 0.7732, 0, 0.8977], ["O", "2a", 0.8288, 0, 0.483], ["O", "2a", 0.8362, 0, 0.2872], ["O", "4b", 0.0167, 0.3417, 0.1698], ["O", "4b", 0.1019, 0.1476, 0.8398], ["O", "4b", 0.103, 0.3745, 0.7596], ["O", "4b", 0.1437, 0.1496, 0.2873], ["O", "4b", 0.1473, 0.3442, 0.4246], ["O", "4b", 0.1825, 0.3443, 0.008], ["O", "4b", 0.1964, 0.3746, 0.2668], ["O", "4b", 0.318, 0.1252, 0.7465], ["O", "4b", 0.3265, 0.1442, 0.9903], ["O", "4b", 0.3544, 0.1543, 0.5761], ["O", "4b", 0.3583, 0.3521, 0.7125], ["O", "4b", 0.4, 0.1247, 0.2353], ["O", "4b", 0.41, 0.3461, 0.1535], ["O", "4b", 0.4926, 0.1712, 0.8299]], "relaxed_in": "r²SCAN+U (U = 1.7 eV on Mn)", "starting_structure": "a measured one from the Crystallography Open Database"}, "ground_state": {"method": "r²SCAN+U", "program": "dft", "energy_above_hull_meV_per_atom": 0, "magnetic_order": "ferrimagnetic", "kind_of_order_is_decided_in_this_method": false}, "notes_on_the_results": {"notes": ["Electrons, whose edge lies at the zone-boundary point k = (1, 0, −0.5): 240 mₑ along b, 320 at 14° from a and 1200 at 14° from the normal to the ab plane, with a harmonic mean of 370. Their density-of-states mass, that of one band with both spins which would hold as many carriers as all their valleys do, is 9.97 mₑ. At the edge's own wavevector, the next band of its spin lies 4.92 eV higher. Among the states within 0.1 eV of the edge, that vertical distance falls to about 4.00 eV. The other spin's edge lies about 2.46 eV higher.", "Holes, whose edge lies at the zone-boundary point k = (0.5, 0.5, 0): 210 mₑ along b, 290 at 11° from c and 710 at 11° from the normal to the bc plane, with a harmonic mean of 310. Their density-of-states mass, that of one band with both spins which would hold as many carriers as all their valleys do, is 12.4 mₑ. At the edge's own wavevector, the next band of its spin lies 0.07 eV lower. Among the states within 0.1 eV of the edge, that vertical distance falls to about 0.03 eV. The other spin's edge lies about 0.14 eV lower.", "The gap of these bands, 0.26 eV, is well under HSE06's, 1.52, but HSE06 can overstate the gaps of such compounds, so either may be the nearer.", "The real crystal may be a metal, without these band edges.", "The remaining notes are on the crystal's structure and ground state.", "The crystal's relaxation began in space group C2/m with 55 atoms in the primitive cell, and didn't keep that symmetry.", "The magnetic order is undecided, since the runs disagree on how the lowest states rank.", "Against the structure on which the magnetic orders were first compared, the lowest one's relaxation shifts atoms by up to 0.18 Å."], "on_the_method": {"known_error": "We have no test on magnets or on bands as narrow as its electrons' and holes', whose masses depend strongly on the functional and the U, and whose real carriers often hop as small polarons."}}, "run_times": {"this_property": ["r²SCAN+U single point with band energies, 6 runs (55 atoms, 48 k-points, spin-polarised): from 98 s (bands at 23 k-points) to 6.9 min (bands at 160 k-points) on 16 vCPUs (AMD EPYC), summing to 31 min.", "BoltzTraP2, band interpolation and Boltzmann transport (55 atoms, 6 bands, 23 irreducible k-points): 5 s on 4 vCPUs (AMD EPYC).", "Together these used 8.1 vCPU-hours."]}}